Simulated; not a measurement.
{"formula": "Tm6UO12", "space_group": "R-3", "property": "point defect", "of": {"defect": "interstitial Tm"}, "method": {"name": "DD-RSH-CAM supercell at one k-point, with the atoms held where r²SCAN left them after a search in PBEsol, and corrected for its size, with the 4f electrons of Tm held in the core, as many as Tm³⁺ has", "program": "VASP 6.6.1, with our DFT code for the band gap and the permittivities, and pydefect 0.10.1 for the correction", "known_error": "This sort of defect wasn't checked systematically, but donors' levels deeper than 0.1 eV were 0.4 eV from measured ones on average, and anion vacancies' 0.2 eV; any level at which the 4f shell of Tm gains or loses an electron is missing, and so is any charge that needs one."}, "notes": ["Charges from +3 to +1 were calculated, in a supercell of 76 atoms whose images lie 9.8 Å apart. There, at one mean-value k-point, away from Γ, VASP relaxed six defect structures with PBEsol, and then, with r²SCAN, the best at each charge that the defect held. A relaxation stops, often at its first step in the second functional, once it is predicted to gain under 4 meV more in the first or 8 meV in the second, and that gain is counted. One that runs out of steps may have up to 50 meV left. The size correction (after Kumagai and Oba) uses a static permittivity of 13.9 to 15.1 by axis.", "Each charge's spin was chosen at a k-point that splits degenerate levels, and in PBEsol unless another came close there, so a higher one may be the true one. Only its likeliest places were calculated, so a lower one may have been missed. Only the nearest neighbours are listed, so longer bonds may be left out.", "The remaining notes are on the crystal's structure and ground state.", "Tm is calculated as trivalent, with its 4f electrons held in the core, so their moment and levels are left out. Its PAW file is pslibrary's, regenerated with an added f projector that was set by agreement with VASP.", "Tm's empty 4f level may really lie below the conduction band, and narrow the gap.", "Where empty 5f levels set the gap, that in r²SCAN can be far narrower than a hybrid functional's, and we haven't tested it against measurement.", "With spin–orbit coupling a gap in r²SCAN is usually too narrow, so it needn't be nearer the real one than the gap without.", "The ground state's values with spin–orbit coupling are our DFT code's without it, plus the changes that VASP finds in r²SCAN, since our DFT code can't add it with our PAW files that hold 4f electrons in the core."], "caution": "Some of these results are doubtful; see the notes after them.", "structure": {"cell": {"a": 9.787, "c": 9.18}, "sites": [["Tm", "18f", 0.0356, 0.2499, 0.6403], ["U", "3a", 0, 0, 0], ["O", "18f", 0.029, 0.2187, 0.3964], ["O", "18f", 0.0331, 0.1976, 0.8851]], "relaxed_in": "r²SCAN", "starting_structure": "a calculated one from the Open Quantum Materials Database"}, "values": {"host_band_gap_eV": 5.3, "stable_charges": null, "transition_levels": [{"charges": "+3/+2", "above_valence_band_eV": 2.32, "below_conduction_band_eV": 2.98}, {"charges": "+2/+1", "above_valence_band_eV": null, "below_conduction_band_eV": null}, {"charges": "+1/0", "above_valence_band_eV": null, "below_conduction_band_eV": null}]}, "ground_state": {"method": "r²SCAN", "program": "our DFT code", "energy_above_hull_meV_per_atom": 0, "magnetic_order_without_4f_moments": "none"}, "notes_on_the_results": {"notes": ["VASP then ran DD-RSH-CAM on two of the defect's structures and on the perfect cell, with the atoms held. Those are the states that were stable in r²SCAN or might become so, and the hybrid hasn't tested any other charge. The valence-band top is the perfect cell's highest level, moved by r²SCAN's step from its k-point to the true top, and the gap of 5.3 eV is DD-RSH-CAM's by our DFT code. These values leave out spin–orbit coupling, which narrows the ground state's gap by 0.18 eV. The 4f electrons of Tm are held in the core, so any band edge, level or trapping that they would bring is left out. DD-RSH-CAM's share of exact exchange falls from 100% at short range to 24% at long range, which is the inverse of the crystal's electronic permittivity, and is half way between at 0.3 Å. Where a band edge is made of f levels, DD-RSH-CAM's gap can be far too wide. In our tests of CeO₂ and ThO₂, whose f shells are empty, it is 5.0 and 7.3 eV, where HSE06 gives 3.6 and 6.1.", "As the Fermi level rises through the gap, the defect's charge seems to go from +3 to +2, then +1, then 0. (+3/+2) lies 2.32 eV above the valence-band top and 2.98 eV below the conduction-band bottom. (+2/+1) isn't settled: at a charge of +1, a further electron may well be held like the one before it, but this method can't show by how much. (+1/0) isn't settled: at a charge of +1, a further electron may well be held like the one before it, but this method can't show by how much. It isn't known whether the defect can turn negative.", "Counting from the valence-band top, the study from r²SCAN's energies, in HSE06's gap of 3.7 eV, has (+3/+2) at 2.10 eV; (+2/+1) not settled; (+1/0) not settled. That puts (+3/+2) 1.62 eV below HSE06's conduction-band bottom. That study's energy at a charge of +2 isn't plain r²SCAN's, whose self-interaction tends to spread a carrier. The trapped electron's energy is taken from its orbital, as calculated in the same structure without that carrier. Not all of that study's levels are settled.", "At a charge of +3, it has 6 O at 2.15 Å. At a charge of +2, with one unpaired electron and 88% of the atoms' spin on one U, it has 6 O at 2.15 Å.", "At a charge of +2, DD-RSH-CAM leaves a force of 0.8 eV/Å, net of any in the perfect cell, on an atom, so that state might gain up to some tenths of an eV by relaxing. With self-interaction taken out, the study in r²SCAN traps an electron 1.62 eV from the conduction-band bottom, at a charge of +2. Methods can differ by half an eV or more on such a carrier, even on one structure.", "Much of the conduction-band bottom lies on U, whose 5f levels r²SCAN misplaces, so the defect's levels are less sure than usual.", "The remaining notes are on the crystal's structure and ground state.", "The ground state's band edges weren't searched for again with spin–orbit coupling, so its gap with that may be too wide."]}, "run_times": {"this_property": ["Our DFT code, r²SCAN DFPT permittivity and Born charges with their ground state (19 atoms, 81 k-points, 200-point k-mesh for the field's response in a reduced basis): 3.1 min on 16 vCPUs (AMD EPYC).", "Our DFT code, RPA@r²SCAN dielectric matrix at one q-point with its ground state (19 atoms, 4 k-points, 1,059 empty bands, 150 eV screening cutoff): 20 s on 16 vCPUs (AMD EPYC).", "Our DFT code, DD-RSH-CAM single point (19 atoms, 54 k-points): 85 s on 16 vCPUs (AMD EPYC).", "Our DFT code, DD-RSH-CAM's screened stand-in single point with band energies (19 atoms, 54 k-points, bands at 1 k-point): 2.0 min on 16 vCPUs (AMD EPYC).", "Our DFT code, r²SCAN single point (19 atoms, 54 k-points): 11 s on 4 vCPUs (AMD EPYC).", "Our DFT code, HSE06 single point with band energies (19 atoms, 54 k-points, bands at 1 k-point): 93 s on 16 vCPUs (AMD EPYC).", "Our DFT code, r²SCAN single point with band energies (19 atoms, 100 k-points, bands at 4 k-points): 16 s on 4 vCPUs (AMD EPYC).", "Our DFT code, r²SCAN DFPT Γ-point phonons, permittivity and Born charges with their ground state (19 atoms, 81 k-points, 200-point k-mesh for the field's response in a reduced basis): 10 min on 16 vCPUs (AMD EPYC).", "pydefect, finite-size charge corrections, 13 runs: 2 to 3 s each on 4 vCPUs, summing to 28 s.", "Its runs, timed or not, include those on the perfect crystal, and the semilocal search for the defect's structures."]}}